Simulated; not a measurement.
{"material": "amorphous Sc₂O₃ on Ge", "family": "amorphous insulators on silicon, germanium and other cubic channels", "design": {"channel": "Ge", "host": "Sc", "guest": null, "share": 0.4, "nitrogen": 0}, "what": "one periodic stack of amorphous Sc₂O₃ and Ge(001), with two interfaces", "formula": "Sc52Ge88O94", "method": "A stack is periodic, with two abrupt interfaces on Ge(001), and has no native oxide, interlayer, hydrogen or fixed charge. The insulator has just enough extra anions to take the electrons of the faces' cut bonds. The insulator was melted and quenched between the faces by the learned potential PET-MAD, with every mass set to 25 u, under restraints that keep the channel whole, its back bonds free of anions, the anions apart and the film unpolarised. Then r²SCAN relaxed it for up to about eight steps at one k-point, with the channel's inner planes held, and lined up the two sides by the potentials at their atoms. The insulator's edges are medians over 6 cells of the glass alone, which PET-MAD quenched and r²SCAN relaxed. They are from PBE0 with 1/ε∞ of exact exchange, in one snapshot of PET-MAD's zero-point and 300 K vibrations. The channel's edges are HSE06's at r²SCAN's lattice, with the valence edge raised as spin–orbit coupling raises r²SCAN's. The code is our DFT code, but for the channel's lattice and spin–orbit shift and the glass's ε∞, which are VASP's.", "check_against_measurements": {"summary": "This method failed its check, against internal photoemission from one group on 12 channels and photoemission from seven groups on silicon. Between channels, a change in the insulator's conduction edge over the channel's valence edge was 0.68 eV off (root mean square), where 0.5 was allowed and predicting no change gives 0.70. A change of insulator was 0.69 eV off for electrons, against 0.64, and 0.87 for holes, against 0.92. Without silica, both were about twice as far off as predicting no change. Against internal photoemission, the conduction edges of insulators other than silica lay 0.5 eV too low on silicon, on average, and 0.5 eV too high on germanium. Barriers for holes were 0.7 eV too high on average, and Al₂O₃'s and HfO₂'s on silicon 0.9 to 2.3 eV too high. Nine of the alloy channels weren't compared, SiGe among them. The channel's gap, which the barrier for electrons subtracts, is unchecked, as are the density, the permittivity and the bonds.", "properties": {}}, "caveats": ["The potential feels no long-range field, and it sets where the ions near the interface end up, and so the interface's dipole. Melting eight pairs again in r²SCAN moved their mean barriers by up to 0.7 eV, and the standard errors leave that out.", "A stack has a gap if r²SCAN gives it over 0.3 eV at its one k-point. The others are averaged in, and the mean is unsound if they are the majority.", "By our own rule, a cell is partly crystallised if its cations' strongest Bragg peak is over half a perfect crystal's. Glassy ones have 0.15 to 0.4 of it, and some lie between.", "The hybrid's gaps of these glasses can miss those of real films by about 2 eV either way. Silica's is 9.9 eV against a measured 8.9 (Afanas'ev and Stesmans, 2000)."], "this_stack": {"electron_barrier_ev": 2.743, "hole_barrier_ev": 2.416, "r2scan_gap_at_one_k_point_ev": 0.924}, "mean_of_all_stacks": {"electron_barrier_ev": 2.438, "hole_barrier_ev": 2.721, "percent_with_a_gap": 90.0}, "partly_crystallised": false, "strongest_bragg_peak_of_the_cations": 0.325, "mean_atom_of_the_channel_faces": {"bonds_to_insulator_anions": 2.0, "bonds_to_insulator_cations": 0.0, "bonds_along_the_face": 0.0, "share_with_under_four_bonds": 0.0}, "largest_force_left_ev_angstrom": 0.073, "quench_ps": 14.7, "structure_from_learned_potential": {"lattice_angstrom": [[11.361, 0.0, 0.0], [0.0, 11.361, 0.0], [0.0, 0.0, 31.585]], "sites_fractional": [["Ge", 0.0181, 0.0179, 0.4488], ["Ge", 0.2391, 0.2333, 0.4582], ["Ge", 0.0065, 0.5151, 0.4424], ["Ge", 0.2343, 0.7197, 0.4551], ["Ge", 0.5043, 0.0307, 0.4571], ["Ge", 0.7332, 0.2381, 0.4495], ["Ge", 0.5227, 0.5251, 0.446], ["Ge", 0.7288, 0.7364, 0.4504], ["Ge", 0.1321, 0.3698, 0.4075], ["Ge", 0.3708, 0.1305, 0.4075], ["Ge", 0.132, 0.8702, 0.4087], ["Ge", 0.3724, 0.6258, 0.4048], ["Ge", 0.6249, 0.3768, 0.4038], ["Ge", 0.8764, 0.1282, 0.4054], ["Ge", 0.6117, 0.8793, 0.41], ["Ge", 0.8665, 0.6322, 0.4022], ["Ge", 0.0021, 0.252, 0.3608], ["Ge", 0.2515, 0.9987, 0.362], ["Ge", 0.0016, 0.7539, 0.3608], ["Ge", 0.2508, 0.4972, 0.3607], ["Ge", 0.498, 0.2509, 0.3606], ["Ge", 0.7465, 0.9978, 0.3627], ["Ge", 0.4971, 0.7536, 0.3611], ["Ge", 0.7502, 0.4984, 0.359], ["Ge", 0.125, 0.125, 0.3147], ["Ge", 0.375, 0.375, 0.3147], ["Ge", 0.125, 0.625, 0.3147], ["Ge", 0.375, 0.875, 0.3147], ["Ge", 0.625, 0.125, 0.3147], ["Ge", 0.875, 0.375, 0.3147], ["Ge", 0.625, 0.625, 0.3147], ["Ge", 0.875, 0.875, 0.3147], ["Ge", 0.0, 0.0, 0.2698], ["Ge", 0.25, 0.25, 0.2698], ["Ge", 0.0, 0.5, 0.2698], ["Ge", 0.25, 0.75, 0.2698], ["Ge", 0.5, 0.0, 0.2698], ["Ge", 0.75, 0.25, 0.2698], ["Ge", 0.5, 0.5, 0.2698], ["Ge", 0.75, 0.75, 0.2698], ["Ge", 0.125, 0.375, 0.2248], ["Ge", 0.375, 0.125, 0.2248], ["Ge", 0.125, 0.875, 0.2248], ["Ge", 0.375, 0.625, 0.2248], ["Ge", 0.625, 0.375, 0.2248], ["Ge", 0.875, 0.125, 0.2248], ["Ge", 0.625, 0.875, 0.2248], ["Ge", 0.875, 0.625, 0.2248], ["Ge", 0.0, 0.25, 0.1798], ["Ge", 0.25, 0.0, 0.1798], ["Ge", 0.0, 0.75, 0.1798], ["Ge", 0.25, 0.5, 0.1798], ["Ge", 0.5, 0.25, 0.1798], ["Ge", 0.75, 0.0, 0.1798], ["Ge", 0.5, 0.75, 0.1798], ["Ge", 0.75, 0.5, 0.1798], ["Ge", 0.125, 0.125, 0.1349], ["Ge", 0.375, 0.375, 0.1349], ["Ge", 0.125, 0.625, 0.1349], ["Ge", 0.375, 0.875, 0.1349], ["Ge", 0.625, 0.125, 0.1349], ["Ge", 0.875, 0.375, 0.1349], ["Ge", 0.625, 0.625, 0.1349], ["Ge", 0.875, 0.875, 0.1349], ["Ge", 0.9954, 0.0036, 0.0882], ["Ge", 0.2544, 0.2536, 0.0903], ["Ge", 0.9977, 0.5013, 0.0885], ["Ge", 0.2531, 0.7514, 0.0902], ["Ge", 0.5048, 0.9958, 0.0872], ["Ge", 0.7511, 0.2516, 0.0863], ["Ge", 0.5025, 0.4936, 0.0884], ["Ge", 0.7501, 0.7549, 0.0863], ["Ge", 0.1326, 0.3806, 0.0455], ["Ge", 0.3854, 0.1339, 0.0463], ["Ge", 0.1312, 0.8825, 0.0471], ["Ge", 0.3838, 0.6292, 0.0462], ["Ge", 0.6224, 0.3697, 0.0391], ["Ge", 0.8823, 0.1337, 0.0382], ["Ge", 0.6279, 0.8759, 0.0355], ["Ge", 0.8765, 0.6288, 0.0416], ["Ge", 0.0511, 0.2296, 0.9975], ["Ge", 0.2523, 0.0178, 0.0051], ["Ge", 0.0283, 0.7453, 0.0009], ["Ge", 0.2388, 0.5304, 0.0018], ["Ge", 0.5087, 0.2277, 0.9902], ["Ge", 0.7379, 0.0306, 0.9908], ["Ge", 0.5204, 0.7152, 0.9937], ["Ge", 0.7381, 0.5119, 0.9977], ["Sc", 0.9534, 0.4383, 0.9185], ["O", 0.0755, 0.6522, 0.6359], ["O", 0.2332, 0.8748, 0.896], ["O", 0.4016, 0.383, 0.7104], ["Sc", 0.6834, 0.4451, 0.85], ["Sc", 0.0236, 0.8216, 0.6213], ["O", 0.6129, 0.2815, 0.8673], ["O", 0.4731, 0.9291, 0.7694], ["Sc", 0.3005, 0.9375, 0.7504], ["O", 0.083, 0.7455, 0.849], ["Sc", 0.6542, 0.9411, 0.6148], ["O", 0.0716, 0.1719, 0.8106], ["Sc", 0.4124, 0.8829, 0.9177], ["O", 0.3564, 0.4057, 0.8761], ["O", 0.543, 0.2761, 0.5554], ["O", 0.2663, 0.6298, 0.7979], ["O", 0.4377, 0.8245, 0.8541], ["O", 0.3474, 0.9459, 0.9715], ["O", 0.5433, 0.0757, 0.5923], ["O", 0.9511, 0.4714, 0.4924], ["Sc", 0.2464, 0.6698, 0.6682], ["Sc", 0.4495, 0.9999, 0.8299], ["Sc", 0.3594, 0.2039, 0.6902], ["Sc", 0.3596, 0.8973, 0.6427], ["Sc", 0.0095, 0.2768, 0.6939], ["O", 0.1625, 0.8989, 0.6427], ["O", 0.006, 0.8147, 0.9508], ["O", 0.1797, 0.5482, 0.5617], ["O", 0.3175, 0.0669, 0.6531], ["O", 0.4192, 0.6155, 0.6775], ["O", 0.899, 0.1354, 0.7122], ["O", 0.6212, 0.125, 0.968], ["O", 0.9385, 0.8077, 0.6773], ["O", 0.0002, 0.5984, 0.9061], ["O", 0.9508, 0.5038, 0.5739], ["Sc", 0.0588, 0.1027, 0.5386], ["O", 0.4375, 0.7144, 0.9457], ["O", 0.2935, 0.1108, 0.7425], ["Sc", 0.752, 0.6844, 0.7637], ["O", 0.4702, 0.0543, 0.5115], ["Sc", 0.6295, 0.1299, 0.5351], ["O", 0.852, 0.5629, 0.7301], ["O", 0.1844, 0.2864, 0.6977], ["O", 0.1585, 0.8394, 0.7748], ["O", 0.0502, 0.5203, 0.8114], ["O", 0.4617, 0.0555, 0.8932], ["Sc", 0.6546, 0.9387, 0.7761], ["O", 0.1127, 0.3884, 0.8751], ["O", 0.1049, 0.6257, 0.4672], ["O", 0.7543, 0.2563, 0.6271], ["O", 0.6419, 0.1129, 0.4647], ["Sc", 0.004, 0.8768, 0.8084], ["O", 0.7945, 0.7931, 0.4949], ["O", 0.6052, 0.6115, 0.732], ["O", 0.9619, 0.7416, 0.5617], ["O", 0.4392, 0.1821, 0.8164], ["O", 0.7958, 0.0044, 0.9386], ["Sc", 0.4418, 0.2404, 0.8792], ["O", 0.8912, 0.9674, 0.7717], ["O", 0.4468, 0.534, 0.5807], ["Sc", 0.1029, 0.6596, 0.7745], ["O", 0.5429, 0.1815, 0.6826], ["Sc", 0.7686, 0.4254, 0.6519], ["O", 0.7362, 0.3514, 0.7098], ["O", 0.2956, 0.2597, 0.5081], ["O", 0.4667, 0.464, 0.4915], ["Sc", 0.4148, 0.4653, 0.6405], ["O", 0.2524, 0.1837, 0.8804], ["Sc", 0.854, 0.9362, 0.707], ["Sc", 0.8953, 0.882, 0.9074], ["Sc", 0.812, 0.4165, 0.7642], ["O", 0.2411, 0.4929, 0.651], ["O", 0.293, 0.4729, 0.954], ["Sc", 0.912, 0.1459, 0.7759], ["O", 0.6366, 0.0342, 0.8351], ["O", 0.9484, 0.2276, 0.5564], ["O", 0.6255, 0.6064, 0.9762], ["Sc", 0.8574, 0.8891, 0.5429], ["Sc", 0.5582, 0.448, 0.5442], ["O", 0.747, 0.2805, 0.5029], ["Sc", 0.5617, 0.2409, 0.6237], ["Sc", 0.131, 0.7117, 0.9107], ["O", 0.6649, 0.7859, 0.8073], ["O", 0.7456, 0.8087, 0.5863], ["O", 0.712, 0.8421, 0.7254], ["O", 0.3877, 0.2839, 0.6198], ["Sc", 0.0921, 0.485, 0.6173], ["O", 0.2133, 0.1024, 0.5697], ["O", 0.0538, 0.3107, 0.9497], ["O", 0.7252, 0.4904, 0.5591], ["Sc", 0.9484, 0.6189, 0.6837], ["Sc", 0.2223, 0.3237, 0.9177], ["Sc", 0.2557, 0.1903, 0.7982], ["O", 0.5877, 0.4215, 0.651], ["O", 0.631, 0.623, 0.4683], ["Sc", 0.8058, 0.6396, 0.5835], ["Sc", 0.0412, 0.6033, 0.5324], ["Sc", 0.323, 0.6473, 0.561], ["O", 0.2348, 0.3668, 0.7876], ["O", 0.9666, 0.4284, 0.6618], ["Sc", 0.7161, 0.1706, 0.6973], ["O", 0.6248, 0.3846, 0.7836], ["O", 0.8077, 0.5979, 0.6422], ["Sc", 0.2301, 0.4901, 0.8359], ["Sc", 0.9221, 0.6218, 0.8459], ["O", 0.2685, 0.9962, 0.8203], ["O", 0.1193, 0.1294, 0.4723], ["O", 0.8703, 0.43, 0.8646], ["O", 0.8149, 0.7568, 0.8763], ["Sc", 0.6361, 0.0402, 0.9002], ["O", 0.3397, 0.8234, 0.7006], ["O", 0.2882, 0.7372, 0.5059], ["O", 0.7609, 0.0382, 0.5618], ["O", 0.1433, 0.647, 0.9799], ["O", 0.6895, 0.1096, 0.7551], ["Sc", 0.634, 0.2123, 0.8066], ["O", 0.9307, 0.7281, 0.7875], ["O", 0.0206, 0.1746, 0.6406], ["O", 0.5334, 0.8543, 0.6497], ["O", 0.1555, 0.1207, 0.9773], ["O", 0.4311, 0.2696, 0.9453], ["O", 0.2758, 0.6323, 0.8819], ["O", 0.6026, 0.8762, 0.9112], ["O", 0.8141, 0.4472, 0.9566], ["Sc", 0.6298, 0.7475, 0.8662], ["Sc", 0.0071, 0.3454, 0.8234], ["O", 0.9712, 0.3321, 0.7558], ["Sc", 0.3708, 0.1835, 0.5591], ["O", 0.3112, 0.7467, 0.6107], ["Sc", 0.2351, 0.4312, 0.7254], ["Sc", 0.1545, 0.0685, 0.6288], ["Sc", 0.415, 0.554, 0.9087], ["O", 0.5755, 0.572, 0.876], ["Sc", 0.5162, 0.745, 0.7012], ["Sc", 0.5671, 0.4413, 0.7235], ["Sc", 0.8733, 0.1283, 0.6085], ["Sc", 0.272, 0.7754, 0.8364], ["O", 0.7679, 0.0225, 0.6553], ["O", 0.9969, 0.9701, 0.8666], ["O", 0.9898, 0.987, 0.5864], ["O", 0.134, 0.5952, 0.7171], ["O", 0.9716, 0.9799, 0.5001], ["O", 0.7724, 0.5552, 0.8099], ["Sc", 0.1681, 0.0291, 0.8727], ["O", 0.817, 0.2628, 0.8087], ["Sc", 0.8639, 0.3792, 0.5388]]}, "structure_after_r2scan": {"lattice_angstrom": [[11.361, 0.0, 0.0], [0.0, 11.361, 0.0], [0.0, 0.0, 31.585]], "sites_fractional": [["Ge", 0.0119, 0.0197, 0.4487], ["Ge", 0.2376, 0.2264, 0.4593], ["Ge", 0.0051, 0.5139, 0.4421], ["Ge", 0.2289, 0.7201, 0.455], ["Ge", 0.5101, 0.022, 0.452], ["Ge", 0.7274, 0.2403, 0.4477], ["Ge", 0.5185, 0.5242, 0.4448], ["Ge", 0.7297, 0.7303, 0.4491], ["Ge", 0.1328, 0.369, 0.4092], ["Ge", 0.369, 0.1264, 0.4073], ["Ge", 0.1283, 0.8725, 0.4096], ["Ge", 0.3694, 0.6273, 0.4047], ["Ge", 0.621, 0.3777, 0.4025], ["Ge", 0.8742, 0.1309, 0.405], ["Ge", 0.6176, 0.8745, 0.408], ["Ge", 0.8676, 0.6292, 0.4013], ["Ge", 0.0032, 0.2526, 0.3606], ["Ge", 0.2496, 0.9975, 0.3612], ["Ge", 0.0018, 0.7537, 0.3603], ["Ge", 0.2497, 0.4965, 0.3605], ["Ge", 0.4954, 0.2488, 0.3599], ["Ge", 0.7474, 0.9983, 0.3615], ["Ge", 0.4968, 0.7525, 0.3602], ["Ge", 0.7493, 0.4977, 0.3579], ["Ge", 0.125, 0.125, 0.3147], ["Ge", 0.375, 0.375, 0.3147], ["Ge", 0.125, 0.625, 0.3147], ["Ge", 0.375, 0.875, 0.3147], ["Ge", 0.625, 0.125, 0.3147], ["Ge", 0.875, 0.375, 0.3147], ["Ge", 0.625, 0.625, 0.3147], ["Ge", 0.875, 0.875, 0.3147], ["Ge", 0.0, 0.0, 0.2698], ["Ge", 0.25, 0.25, 0.2698], ["Ge", 0.0, 0.5, 0.2698], ["Ge", 0.25, 0.75, 0.2698], ["Ge", 0.5, 0.0, 0.2698], ["Ge", 0.75, 0.25, 0.2698], ["Ge", 0.5, 0.5, 0.2698], ["Ge", 0.75, 0.75, 0.2698], ["Ge", 0.125, 0.375, 0.2248], ["Ge", 0.375, 0.125, 0.2248], ["Ge", 0.125, 0.875, 0.2248], ["Ge", 0.375, 0.625, 0.2248], ["Ge", 0.625, 0.375, 0.2248], ["Ge", 0.875, 0.125, 0.2248], ["Ge", 0.625, 0.875, 0.2248], ["Ge", 0.875, 0.625, 0.2248], ["Ge", 0.0, 0.25, 0.1798], ["Ge", 0.25, 0.0, 0.1798], ["Ge", 0.0, 0.75, 0.1798], ["Ge", 0.25, 0.5, 0.1798], ["Ge", 0.5, 0.25, 0.1798], ["Ge", 0.75, 0.0, 0.1798], ["Ge", 0.5, 0.75, 0.1798], ["Ge", 0.75, 0.5, 0.1798], ["Ge", 0.125, 0.125, 0.1349], ["Ge", 0.375, 0.375, 0.1349], ["Ge", 0.125, 0.625, 0.1349], ["Ge", 0.375, 0.875, 0.1349], ["Ge", 0.625, 0.125, 0.1349], ["Ge", 0.875, 0.375, 0.1349], ["Ge", 0.625, 0.625, 0.1349], ["Ge", 0.875, 0.875, 0.1349], ["Ge", 0.9954, 0.001, 0.089], ["Ge", 0.2547, 0.2526, 0.0912], ["Ge", 0.9975, 0.5, 0.0897], ["Ge", 0.2527, 0.7499, 0.0907], ["Ge", 0.5044, 0.9947, 0.0881], ["Ge", 0.7507, 0.2498, 0.0873], ["Ge", 0.5013, 0.4924, 0.0893], ["Ge", 0.749, 0.7542, 0.0872], ["Ge", 0.1287, 0.3758, 0.0469], ["Ge", 0.3811, 0.1287, 0.0475], ["Ge", 0.1273, 0.8768, 0.0477], ["Ge", 0.3779, 0.6227, 0.0467], ["Ge", 0.6183, 0.3652, 0.0407], ["Ge", 0.8775, 0.127, 0.0392], ["Ge", 0.6212, 0.8701, 0.036], ["Ge", 0.8736, 0.6248, 0.0435], ["Ge", 0.0458, 0.2235, 0.0005], ["Ge", 0.2486, 0.011, 0.0071], ["Ge", 0.0233, 0.7379, 0.0027], ["Ge", 0.2326, 0.5223, 0.0028], ["Ge", 0.5049, 0.2222, 0.9921], ["Ge", 0.7306, 0.0234, 0.9926], ["Ge", 0.5152, 0.7062, 0.9946], ["Ge", 0.7352, 0.5071, 0.0015], ["Sc", 0.9412, 0.4279, 0.9204], ["O", 0.0627, 0.6493, 0.6371], ["O", 0.2218, 0.8632, 0.8978], ["O", 0.3853, 0.3751, 0.71], ["Sc", 0.6699, 0.4353, 0.8502], ["Sc", 0.0096, 0.8171, 0.6216], ["O", 0.5979, 0.2728, 0.8675], ["O", 0.4586, 0.9211, 0.7716], ["Sc", 0.287, 0.9274, 0.7519], ["O", 0.07, 0.7344, 0.8505], ["Sc", 0.6357, 0.9363, 0.613], ["O", 0.0537, 0.1646, 0.8111], ["Sc", 0.4017, 0.8714, 0.919], ["O", 0.3392, 0.3933, 0.8774], ["O", 0.5314, 0.2706, 0.5554], ["O", 0.2493, 0.617, 0.7994], ["O", 0.4241, 0.8138, 0.8557], ["O", 0.3419, 0.9375, 0.9733], ["O", 0.5176, 0.0721, 0.5904], ["O", 0.9445, 0.4727, 0.4918], ["Sc", 0.2333, 0.6631, 0.6691], ["Sc", 0.4349, 0.9902, 0.8317], ["Sc", 0.344, 0.1963, 0.6905], ["Sc", 0.3429, 0.8921, 0.643], ["Sc", 0.9922, 0.2722, 0.6932], ["O", 0.1488, 0.8949, 0.6429], ["O", 0.9959, 0.804, 0.9526], ["O", 0.1658, 0.5506, 0.5619], ["O", 0.3019, 0.0639, 0.6517], ["O", 0.4064, 0.6075, 0.6782], ["O", 0.882, 0.1279, 0.7115], ["O", 0.6146, 0.1178, 0.9708], ["O", 0.9218, 0.8029, 0.6772], ["O", 0.9886, 0.5875, 0.9078], ["O", 0.9375, 0.5057, 0.573], ["Sc", 0.0429, 0.1022, 0.5386], ["O", 0.4315, 0.7021, 0.9469], ["O", 0.2806, 0.1009, 0.7431], ["Sc", 0.7374, 0.677, 0.765], ["O", 0.4777, 0.0228, 0.5063], ["Sc", 0.6113, 0.122, 0.533], ["O", 0.8412, 0.5586, 0.7311], ["O", 0.1676, 0.2773, 0.6977], ["O", 0.1458, 0.8274, 0.7768], ["O", 0.0331, 0.5089, 0.8126], ["O", 0.4499, 0.0447, 0.8951], ["Sc", 0.6394, 0.9307, 0.7776], ["O", 0.0942, 0.3743, 0.876], ["O", 0.0993, 0.6271, 0.467], ["O", 0.7375, 0.2491, 0.6285], ["O", 0.6383, 0.1153, 0.4624], ["Sc", 0.9905, 0.8684, 0.8092], ["O", 0.7942, 0.7811, 0.4949], ["O", 0.5922, 0.6034, 0.7326], ["O", 0.9485, 0.7414, 0.563], ["O", 0.4232, 0.1714, 0.8184], ["O", 0.7853, 0.9927, 0.9408], ["Sc", 0.4276, 0.23, 0.8809], ["O", 0.8802, 0.9594, 0.7712], ["O", 0.4325, 0.5264, 0.5802], ["Sc", 0.0859, 0.6484, 0.7754], ["O", 0.5277, 0.1759, 0.6824], ["Sc", 0.7526, 0.4208, 0.6504], ["O", 0.7219, 0.3471, 0.7089], ["O", 0.2977, 0.2492, 0.5088], ["O", 0.4597, 0.4669, 0.4907], ["Sc", 0.3993, 0.4603, 0.6398], ["O", 0.2389, 0.171, 0.8838], ["Sc", 0.8355, 0.9298, 0.7067], ["Sc", 0.8826, 0.8685, 0.9091], ["Sc", 0.7966, 0.4104, 0.7632], ["O", 0.2257, 0.4866, 0.651], ["O", 0.2825, 0.463, 0.955], ["Sc", 0.894, 0.1392, 0.775], ["O", 0.6222, 0.0259, 0.8363], ["O", 0.93, 0.2257, 0.5564], ["O", 0.6271, 0.6049, 0.9791], ["Sc", 0.8443, 0.8863, 0.5425], ["Sc", 0.5464, 0.442, 0.5436], ["O", 0.7353, 0.2878, 0.5005], ["Sc", 0.55, 0.2374, 0.6236], ["Sc", 0.1191, 0.701, 0.9118], ["O", 0.6531, 0.7791, 0.8091], ["O", 0.7289, 0.8052, 0.5849], ["O", 0.6951, 0.8341, 0.7266], ["O", 0.3736, 0.2794, 0.62], ["Sc", 0.0777, 0.4844, 0.6163], ["O", 0.1944, 0.1057, 0.5708], ["O", 0.0434, 0.3021, 0.9524], ["O", 0.7126, 0.4834, 0.5613], ["Sc", 0.9322, 0.6137, 0.6833], ["Sc", 0.206, 0.3143, 0.9183], ["Sc", 0.2384, 0.1802, 0.7986], ["O", 0.5721, 0.4148, 0.6505], ["O", 0.6293, 0.6195, 0.4666], ["Sc", 0.7923, 0.6363, 0.583], ["Sc", 0.0284, 0.6057, 0.5316], ["Sc", 0.3126, 0.6447, 0.5607], ["O", 0.2223, 0.3564, 0.7876], ["O", 0.9515, 0.425, 0.6608], ["Sc", 0.7008, 0.1644, 0.6972], ["O", 0.609, 0.3744, 0.7829], ["O", 0.792, 0.594, 0.642], ["Sc", 0.2127, 0.4766, 0.8363], ["Sc", 0.9072, 0.6115, 0.8478], ["O", 0.2536, 0.9872, 0.8217], ["O", 0.1118, 0.1297, 0.4734], ["O", 0.8521, 0.4238, 0.8674], ["O", 0.8007, 0.7435, 0.8786], ["Sc", 0.6242, 0.0309, 0.9015], ["O", 0.3273, 0.8166, 0.7013], ["O", 0.28, 0.737, 0.5062], ["O", 0.742, 0.0341, 0.5619], ["O", 0.1363, 0.6383, 0.9819], ["O", 0.6789, 0.1025, 0.756], ["Sc", 0.6172, 0.2047, 0.8071], ["O", 0.9158, 0.7195, 0.79], ["O", 0.0013, 0.1693, 0.6406], ["O", 0.5178, 0.8497, 0.6493], ["O", 0.1499, 0.1152, 0.9809], ["O", 0.4294, 0.2643, 0.9471], ["O", 0.2624, 0.6208, 0.8831], ["O", 0.5916, 0.8665, 0.9127], ["O", 0.8093, 0.4364, 0.9614], ["Sc", 0.6159, 0.7367, 0.8677], ["Sc", 0.9845, 0.3347, 0.8245], ["O", 0.9537, 0.323, 0.7555], ["Sc", 0.3562, 0.1796, 0.5649], ["O", 0.2979, 0.7396, 0.6118], ["Sc", 0.2199, 0.4224, 0.7253], ["Sc", 0.1365, 0.0647, 0.6291], ["Sc", 0.4011, 0.5419, 0.909], ["O", 0.5617, 0.5607, 0.8772], ["Sc", 0.5043, 0.7376, 0.7003], ["Sc", 0.5513, 0.4344, 0.723], ["Sc", 0.8556, 0.1232, 0.6079], ["Sc", 0.2576, 0.7625, 0.8374], ["O", 0.7486, 0.0156, 0.6549], ["O", 0.9851, 0.9562, 0.8684], ["O", 0.9737, 0.9844, 0.5861], ["O", 0.1209, 0.5868, 0.7181], ["O", 0.9573, 0.9817, 0.4993], ["O", 0.7578, 0.5454, 0.8102], ["Sc", 0.1557, 0.0162, 0.8749], ["O", 0.8026, 0.259, 0.8099], ["Sc", 0.8522, 0.3793, 0.5374]]}, "definitions": "The barrier for holes is the channel's valence edge less the insulator's, and that for electrons is the insulator's conduction edge less the channel's. By our own rule, the glass's valence edge passes over one filled level for every 20 anions, which in oxides usually puts it 0.2 to 0.7 eV under the highest, and with nitrogen can put it further. Its conduction edge passes over up to as many empty levels that are spread over fewer than ten atoms.", "run_times": ["r²SCAN and HSE06 on the channel's crystal in our DFT code (8 atoms): 44 s on 16 vCPUs (Intel Xeon).", "melt, quench and vibrations of the glass with PET-MAD, 6 runs (105 atoms): 959 to 2,937 s each on 4 vCPUs (AMD EPYC, Intel Xeon).", "r²SCAN relaxation of the glass in our DFT code, 6 runs (105 atoms): 75 to 466 s each on 16 vCPUs (AMD EPYC, Intel Xeon).", "levels of the glass in our DFT code, once with HSE06 and twice with dielectric-dependent PBE0, 6 runs (105 atoms): 253 to 497 s each on 16 vCPUs (AMD EPYC).", "melt and quench of the insulator on the channel with PET-MAD, 10 runs (234 atoms): 575 to 1,744 s each on 16 vCPUs (AMD EPYC, Intel Xeon).", "r²SCAN relaxation of the stack in our DFT code, 10 runs (234 atoms): 236 to 399 s each on 16 vCPUs (AMD EPYC, Intel Xeon)."]}